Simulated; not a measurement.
{"formula": "Sc4SiTe", "space_group": "C2/c", "property": "altermagnetism and spin splitting", "method": {"name": "r²SCAN", "program": "dft", "known_error": "Its classing of a given order agreed with a second analysis for all 137 antiferromagnets in our tests, so it is as sure as the calculated order and structure."}, "notes": ["The values leave out spin–orbit coupling."], "caution": "The crystal's structure or ground state is in some doubt; see the notes after the results.", "structure": {"cell": {"a": 7.956, "b": 12.421, "c": 5.651, "beta": 111.47}, "sites": [["Sc", "8f", 0.0972, 0.1851, 0.0568], ["Sc", "8f", 0.2122, 0.4095, 0.3585], ["Si", "4e", 0, 0.9989, 0.25], ["Te", "4e", 0, 0.6136, 0.25]], "relaxed_in": "r²SCAN", "starting_structure": "a calculated one from the Alexandria database"}, "values": {"is_altermagnet": false, "largest_spin_moment_within_a_sphere_μB": 0.34}, "ground_state": {"method": "r²SCAN", "program": "dft", "energy_above_hull_meV_per_atom": 120, "magnetic_order": "antiferromagnetic"}, "notes_on_the_results": {"notes": ["In the calculated order, spins are parallel out to 3.14 Å, and opposed in all of the Sc1–Sc1 pairs at 3.17 Å and in all of the Sc1–Sc2 pairs at 3.22 Å. An element's sites are numbered as they come in the structure. The real crystal's pattern can be another.", "It isn't an altermagnet, since a translation takes one spin's atoms to the other's, which makes the two spins' bands the same at every k-point. None of the orders that were searched is one.", "The remaining notes are on the crystal's structure and ground state.", "DFT often gives a metal weak moments that the real one lacks, so this one's may not be real."]}}